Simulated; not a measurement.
{"layers_of": "iPr-amd", "formula": "C8H17N2", "series": "Only the coverage changes.", "abbreviations": {"iPr-amd": "N,N'-diisopropylacetamidinate, C8H17N2"}, "face": "δ-Ni₂Si(100)", "about": "Part of a network of reactions for the thermal atomic layer deposition of Ni2Si on itself. The slab was cut from the crystal at rev-vdW-DF2's lattice (a = 5.016, b = 3.715, c = 7.040 Å), and is 6.9 Å thick, with its lowest 44% of atoms held and Ni outermost. In rev-vdW-DF2 it had the lowest surface energy, by only 1 to 3%, of 57 endings of 9 low-index faces that aren't polar, each in its smallest cell, at chemical potentials midway between those of the film's equilibria with its two neighbouring solids. In rev-vdW-DF2's tests of this slab with Cl, CO and an adatom, a finer k-mesh than the energies' moved an energy of adsorption by up to 0.007 eV (0.5%), a wider cell (where the site was the same) by 0.009 eV (0.7%), and more held layers by 0.07 eV (5.0%), where the percentages are of those energies' mean size. The film is taken to be this form of the crystal, though it may grow in another, or be amorphous.", "method": "Plane-wave PAW DFT in our DFT code. rev-vdW-DF2 made the structures and vibrations, from starts that learned potentials proposed, and r²SCAN+rVV10, optB88-vdW and RPBE are single points on those structures. optB88-vdW is close kin to rev-vdW-DF2, so their agreement shows little. RPBE has no dispersion, so it binds large fragments too weakly, to the slab and to each other. A star marks what is adsorbed. Energies are electronic, with no zero-point energy unless they say so. PET-MAD ran with D3 dispersion. The slab is Ni72Si36, with its lowest 48 atoms held, in a cell of 1.57 nm² by 27.5 Å, with a dipole correction. Its k-mesh is 2×2 shifted for structures and 2×2 shifted for energies, which are extrapolated from a Gaussian smearing of 0.2 eV. Each energy had a search for lower electronic states. rev-vdW-DF2's also tested for a magnet, and the other methods have spin only where it found one. Each layer is the lowest that was found with every copy whole and touching the slab, and with no atom of the slab over about 1.8 Å from its site. It has to repeat with the cell, so an order that doesn't fit is missed. Copies may not come within bonding distance, of about 1.25 single bonds, except by metal, Si or B atoms, or as bare P. Nothing here tests a layer against breaking up, or against a compound of the film. The cell holds only a few copies, and some counts can't pack evenly in it. So where the binding jumps, and by how much, depends on the cell as well as on the ligand. ", "known_errors": ["Against 9 binding energies of H, O and small molecules on Ru, Rh and Ir, derived from measurements, the mean absolute error was 0.33 eV (29% of the mean size) in rev-vdW-DF2, 0.49 (43%) in r²SCAN+rVV10, 0.33 (29%) in optB88-vdW and 0.29 (25%) in RPBE. In rev-vdW-DF2, all of them were too strong. RPBE's error is mostly that of NH₃ and two alkanes, which it binds too weakly or not at all. In rev-vdW-DF2, 7 differences between them of over 0.2 eV (0.61 on average) were 25% off, and 100% had the right sign. So rev-vdW-DF2 missed our pass mark (0.2 eV and 25%, with differences under 50% off and 85% right in sign). Trends between faces are barely tested. No measured case had a halogen, a precursor or a large ligand, or was on Mo or a compound.", "Against the 7 densest layers seen in vacuum on Ru and Rh, the mean absolute error was 0.10 of a layer (17% of the mean size) in rev-vdW-DF2, 0.14 (23%) in r²SCAN+rVV10, 0.10 (17%) in optB88-vdW and 0.08 (14%) in RPBE. Ours end where one more molecule binds by under 30 kT, partly at assumed temperatures, and Cl's and Br's were 56% and 31% too dense in rev-vdW-DF2, though slow sticking may limit the measured ones. Against 2 measured falls of binding with coverage on Ru, the mean absolute error was 0.18 eV (41% of the mean size) in rev-vdW-DF2, 0.15 (34%) in r²SCAN+rVV10, 0.18 (40%) in optB88-vdW and 0.07 (16%) in RPBE. So rev-vdW-DF2 met our pass mark (20% in the layers, and 0.2 eV and 50% in the falls). No measured case was of a large ligand, or on Mo or a compound.", "For 42 random fragments and faces, a search twice as long from another seed differed by 0.010 eV a copy on average over 216 counts (4% of their mean change with coverage), and 0.24 at worst, where no atom of the slab had moved by over 0.8 Å. Where one had, it was 0.037 eV a copy on average over 69 counts (11% of their mean change with coverage), and 0.23 at worst.", "In 54 random cases with no spin in the narrower cells, VASP's r²SCAN+rVV10 gave the changes in a copy's mean energy with coverage within 0.011 eV of this program's on average (2.4% of their mean size), and 0.05 eV at worst."], "search": "At each count the learned potential PET-MAD began 48 to 96 relaxations, of ordered and random arrangements and of changes to the lowest. Another learned potential also ranked the lowest, with short anneals. DFT relaxed up to 5 of each count, and a lower one may exist.", "reaction": "8 CH4(g) + 2 NH3(g) → iPr-amd* + 10.5 H2(g)", "how_to_read": "A further copy's energy is the mean for those added since the row before. Structures have z from the clean slab's highest atom, and leave out H. Distances between copies leave out H.", "clean_face_in_rev-vdW-DF2": {"sides_Å": [[13.18, 0.0], [-5.66, 11.9]], "repeats_of_its_smallest_cell": 6, "work_function_eV": 4.96, "highest_atoms_Å": "Ni 6.89 2.22 -2.36; Ni 10.03 0.23 -2.37; Ni 3.75 4.20 -2.37; Ni 7.51 10.16 -2.36; Ni -2.53 8.17 -2.36; Ni 0.61 6.19 -2.36; Ni 0.63 9.69 -1.86; Ni 3.77 7.70 -1.86; Ni -2.51 11.67 -1.86; Ni 6.91 5.72 -1.86; Ni 10.05 3.74 -1.86; Ni 0.01 1.75 -1.86; Ni 1.92 11.74 -1.32; Ni 5.06 9.75 -1.32; Ni 4.44 1.82 -1.32; Ni 8.20 7.77 -1.32; Ni -1.84 5.79 -1.32; Ni 1.30 3.80 -1.32; Si 8.77 1.71 -0.60; Si 6.25 11.63 -0.61; Si 5.63 3.70 -0.60; Si -3.79 9.65 -0.61; Si -0.65 7.67 -0.60; Si 2.49 5.68 -0.61; Si -0.30 11.70 -0.65; Si 2.84 9.71 -0.65; Si 2.22 1.78 -0.65; Si 5.98 7.73 -0.65; Si 9.12 5.75 -0.65; Si -0.92 3.76 -0.65; Ni -1.53 9.75 -0.70; Ni 1.61 7.76 -0.70; Ni -4.68 11.73 -0.70; Ni 4.75 5.78 -0.70; Ni 7.89 3.80 -0.70; Ni 11.03 1.81 -0.70; Ni 6.54 1.66 0.00; Ni 4.02 11.58 0.00; Ni 3.40 3.64 0.00; Ni 7.16 9.59 0.00; Ni -2.88 7.61 0.00; Ni 0.26 5.63 0.00"}, "layers": [{"copies": 1, "per_nm²": 0.6, "each_further_copy_eV": {"rev-vdW-DF2": 4.97, "r²SCAN+rVV10": 5.69, "optB88-vdW": 4.75, "RPBE": 8.36, "range": "3.61 eV, 61% of their mean size (0.94 eV without RPBE)", "signs": "agree"}, "in_rev-vdW-DF2": {"copies_by_their_bonds": {"N to 1 Ni; N to 1 Ni and 1 Si": 1}, "bonds_to_the_slab_Å": {"N–Ni": "1.94 to 2.08", "N–Si": "1.90"}, "mean_bader_charge_e": -0.61, "work_function_eV": 3.94, "largest_move_of_a_slab_atom_Å": 0.35, "structure_Å": "C 1.06 4.41 3.54; C 1.92 4.54 2.31; N 2.79 3.64 1.95; C 3.14 2.56 2.91; C 4.65 2.36 2.94; C 2.40 1.25 2.64; N 1.72 5.67 1.49; C 1.88 7.00 2.19; C 3.21 7.07 2.93; C 0.70 7.50 3.01"}}, {"copies": 2, "per_nm²": 1.3, "each_further_copy_eV": {"rev-vdW-DF2": 5.08, "r²SCAN+rVV10": 5.73, "optB88-vdW": 4.84, "RPBE": 8.87, "range": "4.03 eV, 66% of their mean size (0.89 eV without RPBE)", "signs": "agree"}, "mean_of_all_copies_eV": {"rev-vdW-DF2": 5.03, "r²SCAN+rVV10": 5.71, "optB88-vdW": 4.79, "RPBE": 8.61}, "in_rev-vdW-DF2": {"copies_by_their_bonds": {"N to 1 Ni; N to 1 Ni and 1 Si": 1, "N to 1 Ni; N to 1 Si": 1}, "bonds_to_the_slab_Å": {"N–Ni": "1.92 to 2.09", "N–Si": "1.87 to 1.91"}, "to_the_nearest_other_copy_Å": "3.76", "mean_bader_charge_e": -0.68, "work_function_eV": 3.38, "largest_move_of_a_slab_atom_Å": 0.35, "structure_Å": "C 0.99 4.54 3.56; C 1.85 4.60 2.32; N 2.67 3.63 1.96; C 2.82 2.49 2.91; C 4.25 1.96 2.88; C 1.79 1.39 2.65; N 1.73 5.73 1.50; C 1.95 7.05 2.18; C 3.27 7.07 2.94; C 0.78 7.61 3.00; C 9.07 6.33 3.85; C 9.40 6.49 2.38; N 9.85 7.64 1.91; C 9.76 8.82 2.80; C 8.35 9.44 2.74; C 10.84 9.86 2.53; N 9.21 5.45 1.53; C 9.12 4.05 2.02; C 7.78 3.64 2.66; C 10.35 3.60 2.80"}}, {"copies": 3, "per_nm²": 1.9, "each_further_copy_eV": {"rev-vdW-DF2": 6.03, "r²SCAN+rVV10": 6.73, "optB88-vdW": 5.69, "RPBE": 10.07, "range": "4.38 eV, 61% of their mean size (1.04 eV without RPBE)", "signs": "agree"}, "mean_of_all_copies_eV": {"rev-vdW-DF2": 5.36, "r²SCAN+rVV10": 6.05, "optB88-vdW": 5.09, "RPBE": 9.1}, "in_rev-vdW-DF2": {"copies_by_their_bonds": {"N to 1 Ni; N to 1 Ni and 1 Si": 1, "N to 1 Ni (×2)": 1, "N to 1 Ni; N to 1 Si": 1}, "bonds_to_the_slab_Å": {"N–Ni": "1.91 to 2.04", "N–Si": "1.86 to 1.91"}, "to_the_nearest_other_copy_Å": "3.39 to 3.40", "mean_bader_charge_e": -0.62, "work_function_eV": 3.29, "largest_move_of_a_slab_atom_Å": 0.33, "structure_Å": "C 6.80 0.59 3.25; C 7.86 0.59 2.18; N 8.63 -0.42 1.87; C 8.50 -1.70 2.61; C 7.17 -2.44 2.34; C 8.78 -1.55 4.12; N 8.00 1.77 1.44; C 8.39 2.99 2.22; C 9.57 2.65 3.14; C 7.26 3.72 2.94; C 8.52 7.54 3.96; C 8.69 8.07 2.55; N 9.85 7.82 1.93; C 11.08 7.39 2.66; C 11.18 5.88 2.91; C 11.47 8.22 3.89; N 7.67 8.75 1.97; C 6.42 8.99 2.73; C 6.59 9.62 4.14; C 5.49 7.76 2.74; C 1.70 2.73 3.75; C 2.29 2.73 2.36; N 1.96 1.71 1.51; C 1.36 0.47 2.02; C -0.05 0.62 2.62; C 2.34 -0.39 2.81; N 3.04 3.71 1.91; C 3.38 4.90 2.73; C 4.16 4.60 4.04; C 2.18 5.82 2.98"}}, {"copies": 4, "per_nm²": 2.5, "each_further_copy_eV": {"rev-vdW-DF2": 9.51, "r²SCAN+rVV10": 10.27, "optB88-vdW": 9.11, "RPBE": 14.59, "range": "5.48 eV, 50% of their mean size (1.16 eV without RPBE)", "signs": "agree"}, "mean_of_all_copies_eV": {"rev-vdW-DF2": 6.4, "r²SCAN+rVV10": 7.11, "optB88-vdW": 6.1, "RPBE": 10.47}, "in_rev-vdW-DF2": {"copies_by_their_bonds": {"N to 1 Ni; N to 1 Si": 2, "N to 1 Ni (×2)": 1, "N to 1 Ni and 1 Si": 1}, "bonds_to_the_slab_Å": {"N–Ni": "1.92 to 2.27", "N–Si": "1.89 to 1.97"}, "to_the_nearest_other_copy_Å": "3.10 to 3.14", "mean_bader_charge_e": -0.64, "work_function_eV": 3.31, "largest_move_of_a_slab_atom_Å": 0.79, "structure_Å": "C 3.39 2.05 3.92; C 3.19 2.38 2.46; N 2.71 1.40 1.64; C 2.65 0.00 2.13; C 1.73 -0.26 3.33; C 4.03 -0.65 2.33; N 3.50 3.55 1.94; C 3.80 4.82 2.65; C 5.13 5.42 2.17; C 3.74 4.97 4.19; C 7.67 7.75 3.88; C 8.11 8.30 2.53; N 9.31 7.94 2.03; C 10.37 7.56 3.01; C 10.48 6.06 3.26; C 10.39 8.37 4.32; N 7.27 9.12 1.89; C 6.05 9.67 2.55; C 6.14 10.24 3.99; C 4.82 8.78 2.50; C 0.25 4.40 4.09; C 0.06 4.60 2.59; N -0.51 3.58 1.88; C -0.85 2.38 2.69; C -0.81 1.11 1.91; C -2.21 2.49 3.35; N 0.44 5.72 2.00; C 1.14 6.74 2.83; C 0.29 7.62 3.74; C 1.97 7.68 1.99; C 7.45 -0.91 2.18; C 7.83 0.41 2.78; N 8.14 0.56 4.02; C 8.09 -0.54 4.97; C 6.66 -0.70 5.51; C 9.04 -0.21 6.13; N 7.81 1.57 1.93; C 7.81 2.80 2.78; C 6.48 2.92 3.50; C 8.18 4.06 2.03"}}], "denser_layers": "The search stopped once further copies bound over 3.5 eV more weakly than a lone one on PET-MAD. Beyond 3 in the cell further copies bind over 3.5 eV more weakly than a lone one in rev-vdW-DF2, so those rows are forced packings. A real layer may saturate well before that.", "whether_the_methods_agree_on_further_copies": {"margin_eV": 0.05, "on_each_member's_sign": {"agree": 4, "disagree": 0}, "on_each_pair's_order": {"agree": 5, "disagree": 0, "too_close_to_tell": 1}}, "run_times": ["a search for a fragment's layers with the learned potential PET-MAD (216 atoms): 3,649 s on 16 vCPUs (AMD EPYC).", "anneals by molecular dynamics, and relaxations with a learned potential, and not DFT, 4 runs (135 to 216 atoms): 87 to 111 s each on one shared H100.", "relaxations with a learned potential, and not DFT, 4 runs (135 to 216 atoms): 2 to 4 s each on one shared H100.", "rev-vdW-DF2 relaxation of a slab in our DFT code, 18 runs (108 to 216 atoms): 70 to 1,017 s each on 16 vCPUs (AMD EPYC).", "rev-vdW-DF2 single point on a slab in our DFT code, with a search for lower electronic states, 6 runs (108 to 216 atoms): 66 to 898 s each on 16 vCPUs (AMD EPYC).", "r²SCAN+rVV10 single point on a slab in our DFT code, with a search for lower electronic states, 5 runs (108 to 216 atoms): 277 to 426 s each on 16 vCPUs (AMD EPYC).", "optB88-vdW single point on a slab in our DFT code, with a search for lower electronic states, 5 runs (108 to 216 atoms): 70 to 137 s each on 16 vCPUs (AMD EPYC, Intel Xeon).", "RPBE single point on a slab in our DFT code, with a search for lower electronic states, 5 runs (108 to 216 atoms): 63 to 108 s each on 16 vCPUs (AMD EPYC)."]}